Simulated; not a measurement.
{"formula": "Ir2Ga2Si", "space_group": "P-3m1", "property": "plasma frequency and Fermi velocity", "method": {"name": "r²SCAN", "program": "The DFT code and BoltzTraP2 26.3.1", "known_error": "In our tests on 28 metals, its plasma frequencies missed the measured ones by 13% in the median and were mostly too high, most of all in the magnets Fe and FeSn, at 1.7 and 2.6 times the measured."}, "notes": ["BoltzTraP2 interpolated the bands from 315 irreducible k-points. The sums over the Fermi surface are at 300 K, without spin–orbit coupling. The plasma frequency is Drude's, unscreened. All electrons are taken to have one mean free path λ, which isn't calculated. Correlations that make electrons heavier are left out."], "values": {"plasma_frequency_eV": 5.93, "rms_fermi_velocity_1e5_m_per_s": 7.36, "resistivity_times_mean_free_path_1e-16_ohm_m2": 10.8, "lowest_plasma_frequency_eV": 4.81, "highest_plasma_frequency_eV": 6.41, "resistivity_times_mean_free_path_along_best_axis_1e-16_ohm_m2": 9.46, "resistivity_times_mean_free_path_along_worst_axis_1e-16_ohm_m2": 15.1}, "structure": {"cell": {"a": 4.04, "c": 5.368}, "sites": [["Ir", "2d", "1/3", "2/3", 0.1525], ["Ga", "2d", "1/3", "2/3", 0.6265], ["Si", "1a", 0, 0, 0]], "relaxed_in": "r²SCAN", "starting_structure": "a calculated one from the Alexandria database"}, "ground_state": {"method": "r²SCAN", "program": "dft", "energy_above_hull_meV_per_atom": 100, "magnetic_order": "none"}, "notes_on_the_results": {"notes": ["The plasma frequency is 6.41 eV in the ab plane and 4.81 along c, with a root mean square of 5.93. On their own k-mesh, these sums have 0.38 states per eV and atom at the Fermi level.", "The resistivity times λ is 9.46 × 10⁻¹⁶ Ω m² in the ab plane and 15.1 along c, with a harmonic mean of 10.8."]}, "run_times": {"this_property": ["r²SCAN single point with band energies, 3 runs (5 atoms, 800 k-points): from 7 s (bands at 131 k-points) to 15 s (bands at 315 k-points) on 4 vCPUs (AMD EPYC), summing to 33 s.", "BoltzTraP2, band interpolation and Boltzmann transport, 2 runs (5 atoms, 3 bands): 7 s (131 irreducible k-points) and 9 s (315 irreducible k-points) on 4 vCPUs (AMD EPYC).", "Together these used 3.3 vCPU-minutes."]}}